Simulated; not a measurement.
{"title": "On bare wurtzite ZnO(10-10), In(CH₃)₃ converts the oxide: one Zn atom leaves with CH₃ ligands, and the rest of the reagent stays", "sort": "conversion", "process": "A model of a step in thermal atomic layer etching. Materials and reagents are varied systematically, so this pair needn't be a known or workable etch.", "surface": "bare wurtzite ZnO(10-10). The reacting atom is one of the top Zn atoms, chosen for its low coordination. It starts with 3 O as neighbours.", "notation": "Each energy is that of its equation's right side less the left, so it's negative where energy is released. What isn't in square brackets is a gas.", "series": [{"series": "On oxides, In(CH₃)₃ converts the oxide: a metal atom leaves with CH₃ ligands, and the rest of the reagent stays", "what_changes": "the surface", "here": "bare wurtzite ZnO(10-10)"}, {"series": "On bare wurtzite ZnO(10-10), M(CH₃)₃ converts the oxide: one Zn atom leaves with CH₃ ligands, and the rest of the reagent stays", "what_changes": "the central atom M", "here": "In"}], "method": {"slab": "The slab was cut from the bulk crystal, with 4 bilayers, of which the lowest 2 are held. Its back is bare and relaxed. For this record DFT relaxed all but the 64 held atoms of the slab's 128 (Zn₆₄O₆₄), in a periodic cell of 12.23 by 12.23 Å at 116° (1.34 nm²) that is 30 Å high.", "dft": "Plane-wave PAW DFT in our DFT code, with a cutoff of 570 eV (around which the plane waves fade out), the Γ point alone, Gaussian smearing of 0.02 eV and a dipole correction. Each gas is one molecule in a box, at the same cutoff. Structures were converged on r²SCAN+rVV10's own forces, to 0.03 eV/Å unless a doubt says otherwise, by our optimiser, in which a learned potential only chooses the next point. Each energy is then a single point with a search for lower electronic states, magnetic ones included. The values in HSE06-D3(BJ), rev-vdW-DF2, RPBE and ωB97M-V are such single points on r²SCAN+rVV10's structures, and not those methods' own minima or saddles. RPBE has no dispersion term, so can put a state that dispersion binds, as it does a large adsorbed molecule, far too high.", "search": "Each changed surface was searched with the potential PET-MAD-S 1.6, learned from r²SCAN without spin, with D3(BJ) added, in 432 relaxations from random starts, short hot dynamics, ligands placed anew and hops of anions. Only forms in which every ligand is whole and bonded to some metal atom or the new centre, and no other metal atom has moved by over 1.6 Å, were counted. Those counts include a deeper search, from new starts and with more moves of anions, for the surface with 1 In in place of its Zn atom, and 1 CH₃ adsorbed. Molecules' shapes and spins were searched with the learned potential OrbMol-v2. DFT relaxed the lowest one or few of each, and its own lowest is given. A lower form may exist."}, "known_errors": ["This sort of step hasn't been checked against measurements on surfaces.", "A search with twice the effort and another seed led DFT to a form of one of the changed surfaces over 0.1 eV lower in 11 of 46 repeated cases (by up to 1.33 eV). Those repeats were made without any deeper search. On halides, slabs with 1.5 to 2.1 times the atoms changed 12 cases' energies by 0.076 eV on average (2.1% of their mean size), and by at most 0.22. VASP, on the same structures and where it found the same total moments, changed 26 cases' energies by 0.035 eV on average (1.3% of their mean size), and by at most 0.18. A finer k-mesh changed 24 cases' energies by 0.007 eV on average (0.2% of their mean size), and by at most 0.08.", "With two or more ligands on the atom, one search alone can miss a far lower form. ", "Molecules and crystals passed our check of the changes between like cases, against measured or tabulated enthalpies, which include the vibrations that these energies lack. r²SCAN+rVV10's mean errors, with their shares of the enthalpies' mean size, were 0.17 eV (5%) for 19 sublimations of halides, 0.10 eV (9%) for 13 gaseous dimers and adducts, 0.31 eV (33%) for 9 gas reactions that each exchange two to four F for Cl (half of it from InF₃ alone) and 0.33 eV (35%) for 4 reactions that form gaseous acetylacetonates. In the first two groups its values mostly lie above the enthalpies. On r²SCAN+rVV10's structures the four shares were 4, 8, 50 and 52% in HSE06-D3(BJ); 11, 10, 39 and 46% in rev-vdW-DF2; 43, 42, 41 and 53% in RPBE; 4, 5, 35 and 24% in ωB97M-V.", "Energies are electronic ones, extrapolated to no smearing, with no zero-point, thermal or entropy terms and no spin–orbit coupling. They hold for this slab and coverage, and the slab's size wasn't varied for this case.", "These are differences between minima. No barrier was calculated, nor any decomposition of the ligands, and each gas is the one written molecule, though some would condense or form larger ones.", "A conversion counts from the free reagent and the bare surface, so it includes the binding of all that stays. The merely adsorbed reagent may lie far lower, so a negative value doesn't show that the oxide is etched."], "values": [{"quantity": "energy of the conversion", "definition": "[the starting surface] + In(CH₃)₃ → [the surface with 1 In in place of its Zn atom, and 1 CH₃ adsorbed] + Zn(CH₃)₂", "eV": {"r²SCAN+rVV10": -0.99, "HSE06-D3(BJ)": -0.91, "rev-vdW-DF2": -0.99, "RPBE": -0.77, "ωB97M-V": -0.93}, "agreement": "The 4 methods with dispersion agree on the sign, and span 0.08 eV, or 8% of r²SCAN+rVV10's value. RPBE, without dispersion, has the same sign as r²SCAN+rVV10."}], "states": {"about": "All of these are r²SCAN+rVV10's, unless a key names another method. An atom's number is its place in the cell, and a bonded neighbour is any atom within about 1.3 times the sum of the covalent radii. A slab's gap and edges are those of the whole thin slab at its k-points, surface states and underside included, so they aren't the material's own. Where a molecule has no bound empty level, its LUMO is a state of its box. The dipole is the whole cell's, and is positive where its positive end is on top. Numbers differ from state to state. Positions are those of the reacting atom, its ligands and their bonded neighbours, or of the atoms around a vacancy, with the vacuum along +z.", "each": [{"state": "the starting surface", "formula": "Zn₆₄O₆₄", "bonded_neighbours_Å": {"Zn115": "O123 1.84, O107 1.91, O110 1.91"}, "bonds_that_tie_it_to_the_surface_Å": {"Zn115": [1.84, 1.91, 1.91]}, "bader_charges_e": {"Zn115": 1.25}, "gap_eV": {"r²SCAN+rVV10": 1.26, "HSE06-D3(BJ)": 2.55}, "band_edges_from_the_vacuum_eV": {"r²SCAN+rVV10": {"highest_filled": -5.91, "lowest_empty": -4.65}, "HSE06-D3(BJ)": {"highest_filled": -6.72, "lowest_empty": -4.17}}, "dipole_e_Å": -0.02, "positions_Å": "O107 -3.77 9.94 14.35; O110 -5.47 7.20 14.35; Zn115 -3.92 8.13 14.97; O123 -2.39 7.18 15.32"}, {"state": "In(CH₃)₃", "formula": "InC₃H₉", "bonded_neighbours_Å": {"In1": "C2 2.17, C6 2.17, C10 2.17"}, "bader_charges_e": {"In1": 1.23, "C10": -0.38}}, {"state": "the surface with 1 In in place of its Zn atom, and 1 CH₃ adsorbed", "formula": "InZn₆₃CH₃O₆₄", "other_starts_relaxed_by_dft_lie_higher_by_eV": [0.0], "bonded_neighbours_Å": {"In128": "O122 2.04, O107 2.16, O110 2.16, C129 2.14"}, "bonds_that_tie_it_to_the_surface_Å": {"In128": [2.04, 2.16, 2.16]}, "ligands'_bonds_to_metal_atoms_Å": ["CH₃: C129–In128 2.14"], "bader_charges_e": {"In128": 1.62, "C129": -0.34, "sum over the ligands": -0.28}, "gap_eV": {"r²SCAN+rVV10": 1.29, "HSE06-D3(BJ)": 2.58}, "band_edges_from_the_vacuum_eV": {"r²SCAN+rVV10": {"highest_filled": -5.76, "lowest_empty": -4.47}, "HSE06-D3(BJ)": {"highest_filled": -6.61, "lowest_empty": -4.03}}, "dipole_e_Å": 0.1, "positions_Å": "O107 -3.76 9.91 14.40; O110 -5.45 7.19 14.39; O122 -2.42 7.20 15.27; In128 -4.11 8.25 15.72; C129 -4.86 8.70 17.67; H130 -5.86 8.27 17.76; H131 -4.20 8.30 18.43; H132 -4.94 9.78 17.76"}, {"state": "Zn(CH₃)₂", "formula": "ZnC₂H₆", "bonded_neighbours_Å": {"Zn1": "C2 1.91, C6 1.91"}, "bader_charges_e": {"Zn1": 0.8, "C2": -0.37, "C6": -0.37}, "homo_lumo_gap_eV": {"r²SCAN+rVV10": 5.96, "HSE06-D3(BJ)": 6.22}, "positions_Å": "Zn1 8.98 8.11 7.89; C2 10.81 7.90 8.39; H3 11.04 8.45 9.31; H4 11.06 6.85 8.56; H5 11.48 8.27 7.61; C6 7.14 8.33 7.39; H7 6.75 7.42 6.91; H8 6.52 8.53 8.26; H9 7.02 9.15 6.69"}]}, "run_times": ["r²SCAN+rVV10 relaxation in our DFT code, with the learned potential PET-MAD choosing the steps, 3 runs (128 to 132 atoms): 30 to 241 s each on 16 vCPUs (AMD EPYC, Intel Xeon).", "r²SCAN+rVV10 single point in our DFT code, with a search for lower electronic states, 3 runs (128 to 132 atoms): 71 to 202 s each on 16 vCPUs (AMD EPYC, Intel Xeon).", "search for low forms with the learned potential PET-MAD and D3(BJ), 3 runs (129 to 132 atoms): 1,742 to 2,615 s each on 16 vCPUs (AMD EPYC).", "search for low forms with the learned potential PET-MAD and D3(BJ), 2 runs (128 to 129 atoms): 1,570 to 2,413 s each on 32 vCPUs (AMD EPYC).", "rev-vdW-DF2 single point in our DFT code, with a search for lower electronic states, 2 runs (128 to 132 atoms): 40 to 58 s each on 16 vCPUs (AMD EPYC).", "RPBE single point in our DFT code, with a search for lower electronic states, 2 runs (128 to 132 atoms): 31 to 42 s each on 16 vCPUs (AMD EPYC).", "HSE06-D3(BJ) single point in our DFT code, with a search for lower electronic states (128 atoms): 13 s on one H200.", "ωB97M-V single point in our DFT code, with a search for lower electronic states (128 atoms): 30 s on one H100.", "search for a molecule's low forms with the learned potential OrbMol-v2, 2 runs (9 to 13 atoms): 13 to 16 s each on 8 vCPUs (AMD EPYC, Intel Xeon).", "r²SCAN+rVV10 relaxation of a molecule in our DFT code, with the learned potential OrbMol-v2 choosing the steps, 2 runs (9 to 13 atoms): 20 to 21 s each on 16 vCPUs (AMD EPYC).", "r²SCAN+rVV10 single point of a molecule in our DFT code, with a search for lower electronic states, 2 runs (9 to 13 atoms): 43 to 53 s each on 8 vCPUs (AMD EPYC).", "rev-vdW-DF2 single point of a molecule in our DFT code, with a search for lower electronic states, 2 runs (9 to 13 atoms): 28 to 32 s each on 8 vCPUs (AMD EPYC).", "RPBE single point of a molecule in our DFT code, with a search for lower electronic states, 2 runs (9 to 13 atoms): 15 to 19 s each on 8 vCPUs (AMD EPYC).", "HSE06-D3(BJ) single point of a molecule in our DFT code, with a search for lower electronic states (13 atoms): 15 s on one H200.", "ωB97M-V single point of a molecule in our DFT code, with a search for lower electronic states, 2 runs (9 to 13 atoms): 18 to 29 s each on one H200.", "HSE06-D3(BJ) single point in our DFT code, with a search for lower electronic states (132 atoms): 337 s on 16 vCPUs (AMD EPYC).", "ωB97M-V single point in our DFT code, with a search for lower electronic states (132 atoms): 1,222 s on 16 vCPUs (AMD EPYC).", "HSE06-D3(BJ) single point of a molecule in our DFT code, with a search for lower electronic states (9 atoms): 36 s on 8 vCPUs (AMD EPYC).", "a run of our DFT code that needed more memory (9 atoms): 50 s on 8 vCPUs (AMD EPYC)."]}